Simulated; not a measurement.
{"formula": "Cs2GaH3P4O14", "space_group": "P2_1/c", "property": "relaxed structure and formation energy", "method": {"name": "r²SCAN", "program": "dft", "known_error": "On oxides and halides in our tests, it missed measured formation enthalpies by 0.07 eV per atom and volumes by 1% on average. Its competing phases and elements may have used any of our builds. Put on one zero, their energies agreed within 0.13 meV per atom in nine of ten, but about one magnetic run in fifty ended in another state."}, "notes": ["The hull is built from a list of measured and predicted phases of these elements, in the same method. Most of those were relaxed by a learned potential and then loosely by DFT, which in a few left the potential's cell as it was.", "A label such as H1 counts that element's sites, in the structure's order.", "Our list of phases has no other structure of this formula, so none was compared.", "The gap in r²SCAN is typically 20 to 30% too narrow, by our tests."], "values": {"formation_energy_eV_per_atom": -2.172, "energy_above_hull_meV_per_atom": 0, "cohesive_energy_eV_per_atom": 4.86, "band_gap_eV": 5.93, "gap_is_direct": true, "least_direct_gap_eV": 5.93, "density_g_per_cm3": 3.36, "volume_Å3_per_atom": 14.15, "magnetic_order": "none", "dimensions_of_bonding": 3, "is_polar": false, "nearest_neighbours_Å": {"H–O": 1.02, "P–O": 1.49, "Ga–O": 1.96, "Cs–O": 3.14}, "neighbours": {"Cs": "11 O at 3.14 to 3.77 Å [1 more O at 3.97 Å]", "Ga": "6 O (2 at 1.96 and 4 at 1.97 Å) [GaO₆ octahedron]", "H1": "2 O at 1.20 Å (180° apart)", "H2": "1 O at 1.02 Å, facing 1 O at 1.53 Å (O–H···O 169°)", "P1 and P2": "4 O at 1.49 to 1.61 Å", "O1 and O4": "1 P at 1.51 to 1.52 Å, 1 Ga at 1.96 to 1.97 Å (P–O–Ga 134 to 135°) and 1 Cs at 3.14 to 3.21 Å", "O2": "1 H at 1.02 Å, 1 P at 1.57 Å and 2 Cs at 3.24 and 3.29 Å", "O3": "1 P at 1.51 Å, 1 Ga at 1.97 Å (P–O–Ga 129°) and 2 Cs at 3.30 and 3.77 Å", "O5": "2 P at 1.60 and 1.61 Å (130° apart)", "O6": "1 H at 1.20 Å, 1 P at 1.54 Å and 2 Cs at 3.23 and 3.24 Å", "O7": "1 P at 1.49 Å and 2 Cs at 3.19 and 3.68 Å"}, "shortest_distances_of_other_pairs_Å": {"Cs–Ga": 3.97, "Cs–P": 3.97}, "lowest_mixture_of_other_formulas": [{"formula": "CsGaHP3O10", "space_group": "Pca2_1", "share_of_atoms": 0.667, "formation_energy_eV_per_atom": -2.272, "structure_is_from": "the Materials Project"}, {"formula": "CsH2PO4", "space_group": "P2_1", "share_of_atoms": 0.333, "formation_energy_eV_per_atom": -1.963, "structure_is_from": "the Materials Project"}], "energy_above_that_mixture_meV_per_atom": -3}, "measured": ["Measured: volume 14.11 Å³/atom (diffraction)."], "structure": {"cell": {"a": 5.089, "b": 7.975, "c": 17, "beta": 100.11}, "sites": [["Cs", "4e", 0.0208, 0.0938, 0.6357], ["Ga", "2a", 0, 0, 0], ["H", "2d", 0.5, 0, 0.5], ["H", "4e", 0.3443, 0.6866, 0.232], ["P", "4e", 0.3363, 0.5672, 0.6746], ["P", "4e", 0.4683, 0.224, 0.958], ["O", "4e", 0.1254, 0.0212, 0.1159], ["O", "4e", 0.2085, 0.7275, 0.7064], ["O", "4e", 0.2, 0.2055, 0.9841], ["O", "4e", 0.3033, 0.6409, 0.4864], ["O", "4e", 0.4381, 0.1395, 0.8714], ["O", "4e", 0.4738, 0.5899, 0.0545], ["O", "4e", 0.4725, 0.0373, 0.2424]], "relaxed_in": "r²SCAN", "before_relaxation": {"source": "a calculated one from the Materials Project", "space_group": "P2_1/c", "cell": {"a": 5.15, "b": 8.125, "c": 17.246, "beta": 99.49}, "sites": [["Cs", "4e", 0.0421, 0.0842, 0.6352], ["Ga", "2a", 0, 0, 0], ["H", "2d", 0.5, 0, 0.5], ["H", "4e", 0.3326, 0.71, 0.2414], ["P", "4e", 0.3341, 0.557, 0.6742], ["P", "4e", 0.4745, 0.2255, 0.9581], ["O", "4e", 0.12, 0.0239, 0.1154], ["O", "4e", 0.2029, 0.7042, 0.7149], ["O", "4e", 0.2069, 0.2023, 0.9838], ["O", "4e", 0.2965, 0.6464, 0.4864], ["O", "4e", 0.4543, 0.1457, 0.8717], ["O", "4e", 0.4784, 0.5891, 0.0544], ["O", "4e", 0.4844, 0.0548, 0.2353]]}}, "notes_on_the_results": {"notes": ["DFT reaches this structure both by itself and after a learned potential has taken the relaxation's first steps. No distortion of lower symmetry was looked for, except any that an order of spins or orbitals brings, so the crystal may be unstable against one.", "Through its 6 O, Ga shares corners with 6 P. Through its 4 O, P1 shares corners with 1 Ga and 1 P (P–O–P 130°). Through its 4 O, P2 shares corners with 2 Ga and 1 P (P–O–P 130°). That count leaves out Cs.", "The formation energy is relative to bcc Cs, α-Ga, H₂ molecules, black P (measured enthalpies usually start from red P or else from white P, which lies higher) and O₂ molecules.", "The relaxed crystal is itself among the listed phases, one from the Materials Project, and the Materials Project or the COD lists a sample in its space group.", "No moments survive from a start with parallel spins.", "The band gap is direct, at Γ."]}, "run_times": {"relaxation_and_ground_state": ["The learned potential PET-MAD, first guess at the structure, which DFT may not use (48 atoms): 16 s on 4 vCPUs (AMD EPYC).", "r²SCAN single point, 3 runs (48 atoms): from 18 s to 19 s (both of those: 16 k-points, spin-polarised) on 16 vCPUs (AMD EPYC), summing to 55 s.", "r²SCAN relaxation, 2 runs (48 atoms, 7 steps): 15 s (12 k-points) and 18 s (16 k-points) on 16 vCPUs (AMD EPYC).", "r²SCAN single point with band energies, 2 runs (48 atoms, 16 k-points): 12 s (bands at 5 k-points) and 24 s (bands at 48 k-points) on 16 vCPUs (AMD EPYC).", "Together these used 34 vCPU-minutes."]}}